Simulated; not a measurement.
{"subject": "A step of wet etching: the In–As bond of In(OH)₂(H₂O)–AsH₂, attacked in water by H₂O₂, as an oxidant, with 3 further water molecules", "context": "The cluster is a free molecule that stands for one site of InAs, with no lattice to hold it. A metal starts with at most four neighbours here, fewer than it has in many solids, and so may react far more easily than its film. Its levels include its uptake of water, which is taken to be fast, so they aren't like for like with a nonmetal's. It can take up only the case's own few waters, which it shares with any second metal, so it may still have too few. The etchant is met in peroxide baths. Clusters and etchants are crossed systematically, so this needn't be a workable etch, and one step's rate isn't a film's etch rate.", "cluster_smiles": "[OH][In:1]([OH])(<-[OH2])[AsH2:2]", "etchant_smiles": "[OH:3][OH:4]", "numbered_atoms": "1 is the centre, 2 leaves it, and 3 or an atom like it attacks, and parts from 4. Protons on N, O, S and halogens are free to move, so the names are of the starting forms.", "total_charge": 0, "method": {"search": "A learned potential (OrbMol-v2), with a correction for the solvent that we fitted to DFT, searched at random for the complexes, intermediates and saddles, with protons passing directly or by way of the other molecules. It kept only paths on which the named etchant breaks the named bond, though a water may bind the centre too, and which leave the cluster's other bonds whole. So an attack by another of the molecules, on another bond or on a capping group may be faster. Most of that search ran on a quicker network that we taught to copy the potential, which then refined the lowest. A second search tried more of the waters on each metal, and other ways of sharing them and their protons, at the minima and saddles of the likelier paths, and a third did so again at those that then seemed to decide the barrier. DFT converged those that seemed clearly lower, and ωB97M-V chose among them. B3LYP-D4 binds each of a metal's ligands about 10 kJ/mol more weakly than ωB97M-V. That, and its liking for H₃O⁺, were then allowed for in choosing those forms, the paths and the side wells. A further search sought only a 1,2-shift, in which the oxidant's O binds one end of the bond, and the other end moves on to it as the oxidant splits. All structures are closed shells, so no path by way of radicals, or of the solid's own electrons and holes, was searched.", "structures_and_vibrations": "B3LYP-D4 in PySCF, in a C-PCM continuum of water with SMD's radii (but at least 2 Å for metals), then converged the lowest candidates, followed each saddle downhill to both its ends by relaxations in short steps, and gave the vibrations, by differences of its forces. Its basis is def2-SVP on H to F, and def2-TZVP on heavier atoms without the main groups' f functions, with diffuse functions on N, chalcogens and halogens. Every structure, vibration and energy here is from DFT or beyond. ", "energies": "Final energies are single points by PySCF, in the def2-TZVPD basis with density fitting, in SMD's continuum of water at 25 °C, with SMD18's radii for Br and I and at least 2 Å for each metal. Elements past Kr have def2's scalar-relativistic core potentials, and there is no other relativity, no spin–orbit coupling and no counterpoise correction. The second continuum is C-PCM, with 1.2 times the van der Waals radii (1.32 Å for H, and at least 2.4 Å for metals) and no surface tensions. The values in a vacuum are on the same structures. There most ions with two or more negative charges don't bind their last electrons, which only the basis holds in. CCSD(T) is a composite estimate of its basis limit in a vacuum, with ωB97M-V's solvation energy added: Hartree–Fock in quadruple zeta, MP2's correlation extrapolated from triple and quadruple zeta (both by PySCF), and Psi4's DLPNO-CCSD(T) less its local MP2 in triple zeta, with its normal cut-offs, but for a tight one on pairs and looser ones on triples. The bases are jun-cc-pV(n+d)Z for H, B to F and Al to Cl, cc-pwCVnZ for the d block, and aug-cc-pwCVnZ less its highest diffuse shell for the heavier p block, with core potentials from Cu on. The d block's outer cores and the heavier p block's d shells are correlated, and other cores are frozen. On 14 small reactions of ours, the local approximation was 0.014 eV (0.6% of their mean size) from canonical CCSD(T) on average, and at most 0.04 eV (3%), and bound every complex a little too weakly.", "charges_and_bond_orders": "Charges, Wiberg's bond orders (both in intrinsic atomic orbitals) and frontier levels are ωB97M-V's in SMD. Atoms are numbered by their lines in that point's own structure, and angles are in degrees.", "free_energies": "A free energy adds to each method's energy the zero-point and thermal terms of a rigid rotor and harmonic oscillator, with Grimme's free-rotor entropy for soft modes, at 1 mol/L. Each state is the lowest arrangement that was found for it, with no symmetry number or entropy of conformers, so values are for one bond. Changes of conformer and of hydrogen bonds, the moves of protons away from an intermediate's centre or within the reactants' and products' complexes, and a metal's uptake of water are all taken to be fast.", "barriers_and_rates": "The barrier is the largest rise in free energy along the path, from the separate reactants, their complex, or any intermediate that is reached before that rise's top. B3LYP-D4, with estimated thermal terms, judges which minima off the path are so reached. But where such a minimum seemed deep enough to raise the barrier, and its way in lay within about 30 kJ/mol of that top, ωB97M-V at 25 °C settles it for all methods. Every method's barrier is along the path that is lowest by ωB97M-V, which needn't be its own lowest. Rates are Eyring's, with no tunnelling or recrossing. The continuum is that of pure water at 25 °C at every temperature, which is a rough stand-in for a hot or concentrated bath, and its own entropy is counted in the energy. Bringing molecules together costs a gas's entropy here, so a barrier from the separate reactants probably grows too fast with temperature, by roughly 15 kJ/mol in 100 K, and these rates give no reliable activation energy."}, "known_errors": "These calculations missed their check against measurements, in every method. On 31 measured rates of molecules in water, ωB97M-V's barriers are 13 kJ/mol (17%) off on average, which is over a hundredfold in rate. It orders 49 of 53 clearly different pairs of molecules' rates rightly, but its differences are about as far off as the measured ones are large. Against 19 etch rates of Si, Ge and their compounds, each taken as one site's barrier, it's 27 kJ/mol (30%) off, and orders only 16 of 21 clear pairs rightly, so it doesn't predict selectivities. Its 22 activation energies are 30 kJ/mol (51%) too low on average. No molecule tested an oxidation, fluoride's attack on Si, or any bond of Si or Ge but Si–O, and nothing tested HfO₂, ZrO₂, a low-k film or any III–V compound but AlN. For metals, ωB97M-V's barriers are 15 kJ/mol (29%) too low on average for eight exchanges on dissolved Al and Ga. Against nine etch rates of metals' oxides they are 44 (54%) too low, and order only 8 of 14 clear pairs rightly. In our oxidations by peroxides, ωB97M-V is on average 14 kJ/mol (about 12% of the barrier) above CCSD(T) at 100 highest saddles whose O–O is over 1.7 Å, by up to 49, but on average level with it at 292 shorter ones. So a barrier with a long O–O is probably too high, and its choice between two mechanisms with unlike O–O lengths is unreliable. The products' complex is the lowest oxidised form that was found, which may lie further steps beyond the last saddle. In our own tests, three new searches in place of the one, with an earlier and less thorough way of following them up, moved 102 barriers by 4 kJ/mol (6%) on average, 13 of them by over 10, and by at most 26. Converging and vibrating the structures again in a triple-zeta basis on every atom moved 21 smaller cases' barriers by 1.2 kJ/mol (1.4%) on average, and by at most 4. The forces leave out the grid's response. Adding it, on a finer grid, moved 34 structures' free energies by 0.3 kJ/mol on average (0.4% of a typical barrier), and by at most 3.", "separate_reactants": {"about": "The zero of every level is the cluster alone at 1 mol/L, and the etchant together with its waters at 1 mol/L, each in the continuum. Its metal has taken up no more water there, so the other levels include any that it then binds.", "cluster": {"centre": "In2", "centre's_charge": 1.33, "centre's_neighbours": [{"atoms": "In2–As5", "group": "AsH₂, which leaves", "length_ang": 2.59, "bond_order": 0.94, "charge": -0.16}, {"atoms": "In2–O1", "group": "OH", "length_ang": 2.078, "bond_order": 0.55, "charge": -1.02, "hydrogen_bonds_accepted": 0, "angle_from_the_leaving_atom": 128}, {"atoms": "In2–O3", "group": "OH₂", "length_ang": 2.346, "bond_order": 0.23, "charge": -0.73, "hydrogen_bonds_accepted": 0, "angle_from_the_leaving_atom": 106}, {"atoms": "In2–O4", "group": "OH", "length_ang": 2.08, "bond_order": 0.55, "charge": -1.02, "hydrogen_bonds_accepted": 0, "angle_from_the_leaving_atom": 128}], "highest_filled_eV": -8.872, "lowest_empty_eV": 0.272}, "etchant_with_its_waters": {"molecules": "H₂O₂ + 3 H₂O", "highest_filled_eV": -10.452}}, "mechanism": "oxidation in several steps", "lowest_path_found": [{"point": "the reactants' complex", "molecules": "AsInH₆O₃ + H₂O₂ + 3 H₂O", "free_energy_at_25_C_kJ_per_mol": {"ωB97M-V": -8.7, "PBE0-D3(BJ)": -20.2, "r²SCAN-D4": -23.3, "LC-ωPBE-D3(BJ)": -10.7, "CCSD(T)": -2.0, "ωB97M-V in C-PCM": -20.1}, "energy_without_thermal_terms_by_ωB97M-V_kJ_per_mol": -77.3, "centre": "In2", "centre's_charge": 1.32, "centre's_neighbours": [{"atoms": "In2–As5", "group": "AsH₂, which leaves", "length_ang": 2.585, "bond_order": 0.97, "charge": -0.13}, {"atoms": "In2–O1", "group": "OH", "length_ang": 2.133, "bond_order": 0.44, "charge": -0.88, "hydrogen_bonds_accepted": 2, "angle_from_the_leaving_atom": 120}, {"atoms": "In2–O3", "group": "OH", "length_ang": 2.1, "bond_order": 0.51, "charge": -0.94, "hydrogen_bonds_accepted": 1, "angle_from_the_leaving_atom": 129}, {"atoms": "In2–O4", "group": "OH₂", "length_ang": 2.217, "bond_order": 0.32, "charge": -0.77, "hydrogen_bonds_accepted": 0, "angle_from_the_leaving_atom": 115}]}, {"point": "saddle 1", "what": "Between the two ends of its descents, As5–O6 forms, O6–O7 breaks, H19 moves from O8 to O7 and H24 moves from O1 to O8.", "unstable_mode_per_cm": "541i", "that_mode_mostly_changes": ["O6–O7", "As5–O6"], "free_energy_at_25_C_kJ_per_mol": {"ωB97M-V": 107.7, "PBE0-D3(BJ)": 84.9, "r²SCAN-D4": 47.1, "LC-ωPBE-D3(BJ)": 125.0, "CCSD(T)": 89.4, "ωB97M-V in C-PCM": 101.9}, "energy_without_thermal_terms_by_ωB97M-V_kJ_per_mol": 57.0, "centre": "In2", "centre's_charge": 1.33, "centre's_neighbours": [{"atoms": "In2–As5", "group": "AsH₂(O), which leaves", "length_ang": 2.602, "bond_order": 0.82, "charge": 0.0}, {"atoms": "In2–O1", "group": "OH₂", "length_ang": 2.373, "bond_order": 0.23, "charge": -0.75, "hydrogen_bonds_accepted": 0, "angle_from_the_leaving_atom": 91}, {"atoms": "In2–O3", "group": "OH", "length_ang": 2.077, "bond_order": 0.56, "charge": -1.01, "hydrogen_bonds_accepted": 0, "angle_from_the_leaving_atom": 133}, {"atoms": "In2–O4", "group": "OH₂", "length_ang": 2.414, "bond_order": 0.21, "charge": -0.73, "hydrogen_bonds_accepted": 0, "angle_from_the_leaving_atom": 99}, {"atoms": "In2–O10", "group": "OH", "length_ang": 2.106, "bond_order": 0.48, "charge": -0.96, "hydrogen_bonds_accepted": 1, "angle_from_the_leaving_atom": 117}], "other_changing_bonds": [{"atoms": "As5–O6", "length_ang": 2.399, "bond_order": 0.3}, {"atoms": "O6–O7", "length_ang": 1.752, "bond_order": 0.71}]}, {"point": "intermediate 1", "what": "an intermediate with the bond whole, and no new group other than water on the metal, after the oxidant has split", "molecules": "AsInH₈O₅ + 3 H₂O", "free_energy_at_25_C_kJ_per_mol": {"ωB97M-V": -264.8, "PBE0-D3(BJ)": -262.0, "r²SCAN-D4": -272.0, "LC-ωPBE-D3(BJ)": -277.0, "CCSD(T)": -262.0, "ωB97M-V in C-PCM": -256.8}, "energy_without_thermal_terms_by_ωB97M-V_kJ_per_mol": -328.7, "centre": "In2", "centre's_charge": 1.48, "centre's_neighbours": [{"atoms": "In2–As5", "group": "AsH₂(O), which leaves", "length_ang": 2.839, "bond_order": 0.45, "charge": 0.74}, {"atoms": "In2–O1", "group": "OH", "length_ang": 2.083, "bond_order": 0.52, "charge": -0.95, "hydrogen_bonds_accepted": 1, "angle_from_the_leaving_atom": 93}, {"atoms": "In2–O3", "group": "OH", "length_ang": 2.086, "bond_order": 0.53, "charge": -0.94, "hydrogen_bonds_accepted": 1, "angle_from_the_leaving_atom": 95}, {"atoms": "In2–O4", "group": "OH₂", "length_ang": 2.323, "bond_order": 0.25, "charge": -0.74, "hydrogen_bonds_accepted": 0, "angle_from_the_leaving_atom": 178}, {"atoms": "In2–O8", "group": "OH", "length_ang": 2.085, "bond_order": 0.52, "charge": -0.94, "hydrogen_bonds_accepted": 1, "angle_from_the_leaving_atom": 92}], "imaginary_modes_counted_as_real_per_cm": ["5i"]}, {"point": "saddle 2", "what": "Between the two ends of its descents, In2–As5 breaks.", "unstable_mode_per_cm": "42i", "that_mode_mostly_changes": ["In2–As5"], "free_energy_at_25_C_kJ_per_mol": {"ωB97M-V": -263.3, "PBE0-D3(BJ)": -248.3, "r²SCAN-D4": -267.0, "LC-ωPBE-D3(BJ)": -268.1, "CCSD(T)": -257.2, "ωB97M-V in C-PCM": -264.7}, "energy_without_thermal_terms_by_ωB97M-V_kJ_per_mol": -329.6, "centre": "In2", "centre's_charge": 1.51, "centre's_neighbours": [{"atoms": "In2–As5", "group": "AsH₂(O), which leaves", "length_ang": 3.227, "bond_order": 0.23, "charge": 0.64}, {"atoms": "In2–O1", "group": "OH", "length_ang": 2.08, "bond_order": 0.56, "charge": -1.02, "hydrogen_bonds_accepted": 0, "angle_from_the_leaving_atom": 173}, {"atoms": "In2–O3", "group": "OH", "length_ang": 2.095, "bond_order": 0.5, "charge": -0.95, "hydrogen_bonds_accepted": 1, "angle_from_the_leaving_atom": 80}, {"atoms": "In2–O4", "group": "OH", "length_ang": 2.112, "bond_order": 0.47, "charge": -0.9, "hydrogen_bonds_accepted": 2, "angle_from_the_leaving_atom": 73}, {"atoms": "In2–O8", "group": "OH₂", "length_ang": 2.306, "bond_order": 0.26, "charge": -0.74, "hydrogen_bonds_accepted": 0, "angle_from_the_leaving_atom": 84}, {"atoms": "In2–O9", "group": "OH₂", "length_ang": 2.324, "bond_order": 0.25, "charge": -0.74, "hydrogen_bonds_accepted": 0, "angle_from_the_leaving_atom": 79}]}, {"point": "the products' complex", "molecules": "AsInH₈O₅ + 3 H₂O", "free_energy_at_25_C_kJ_per_mol": {"ωB97M-V": -278.8, "PBE0-D3(BJ)": -266.5, "r²SCAN-D4": -282.9, "LC-ωPBE-D3(BJ)": -282.0, "CCSD(T)": -280.7, "ωB97M-V in C-PCM": -288.2}, "energy_without_thermal_terms_by_ωB97M-V_kJ_per_mol": -343.7, "centre": "In2", "centre's_charge": 1.58, "centre's_neighbours": [{"atoms": "In2–As5", "group": "AsH₂(O), which leaves", "length_ang": 3.439, "bond_order": 0.06, "charge": 0.57}, {"atoms": "In2–O1", "group": "OH", "length_ang": 2.077, "bond_order": 0.53, "charge": -0.95, "hydrogen_bonds_accepted": 1}, {"atoms": "In2–O3", "group": "OH", "length_ang": 2.078, "bond_order": 0.53, "charge": -0.95, "hydrogen_bonds_accepted": 1}, {"atoms": "In2–O4", "group": "OH₂", "length_ang": 2.322, "bond_order": 0.26, "charge": -0.74, "hydrogen_bonds_accepted": 0}, {"atoms": "In2–O7", "group": "O(As)", "length_ang": 2.072, "bond_order": 0.52, "charge": -0.97, "hydrogen_bonds_accepted": 1}, {"atoms": "In2–O9", "group": "OH₂", "length_ang": 2.301, "bond_order": 0.28, "charge": -0.76, "hydrogen_bonds_accepted": 0}], "imaginary_modes_counted_as_real_per_cm": ["23i"]}], "barrier": {"at_25_C_kJ_per_mol": {"ωB97M-V": 116.3, "PBE0-D3(BJ)": 105.2, "r²SCAN-D4": 70.4, "LC-ωPBE-D3(BJ)": 135.7, "CCSD(T)": 91.4, "ωB97M-V in C-PCM": 124.3}, "range_over_the_methods_kJ_per_mol": 65.3, "that_range_as_percent_of_ωB97M-V's_barrier": 56, "by_ωB97M-V_it_runs": "from the reactants' complex to saddle 1", "its_parts_by_ωB97M-V_kJ_per_mol": {"energy_in_a_vacuum": 171.0, "the_continuum": -36.7, "zero_point_energy": -12.6, "thermal_enthalpy": 5.2, "minus_T_times_entropy": -10.6}, "the_same_rise_by_the_structures'_B3LYP-D4_kJ_per_mol": 94.8}, "rates": [{"celsius": 25, "barrier_by_ωB97M-V_kJ_per_mol": 116.3, "log10_of_the_rate_per_second_with_1_mol_per_L_of_etchant": {"ωB97M-V": -7.6, "PBE0-D3(BJ)": -5.6, "r²SCAN-D4": 0.5, "LC-ωPBE-D3(BJ)": -11.0, "CCSD(T)": -3.2, "ωB97M-V in C-PCM": -9.0}}, {"celsius": 80, "barrier_by_ωB97M-V_kJ_per_mol": 117.7, "log10_of_the_rate_per_second_with_1_mol_per_L_of_etchant": {"ωB97M-V": -4.5, "PBE0-D3(BJ)": -2.4, "r²SCAN-D4": 2.7, "LC-ωPBE-D3(BJ)": -7.1, "CCSD(T)": -1.8, "ωB97M-V in C-PCM": -5.2}}], "another_path": {"mechanism": "oxidation in several steps", "points": ["the reactants' complex", {"point": "saddle 3", "what": "Between the two ends of its descents, In2–O7 forms, H18 moves from O7 to O10 and H24 moves from O10 to O3.", "unstable_mode_per_cm": "684i", "that_mode_mostly_changes": ["O10–H18", "O7–H18", "O10–H24", "O3–H24"], "free_energy_at_25_C_kJ_per_mol": {"ωB97M-V": 20.1, "PBE0-D3(BJ)": 9.2, "r²SCAN-D4": -4.6, "LC-ωPBE-D3(BJ)": 17.2, "CCSD(T)": 33.3, "ωB97M-V in C-PCM": 12.4}, "energy_without_thermal_terms_by_ωB97M-V_kJ_per_mol": -33.5, "centre": "In2", "centre's_charge": 1.29, "centre's_neighbours": [{"atoms": "In2–As5", "group": "AsH₂, which leaves", "length_ang": 2.585, "bond_order": 0.96, "charge": -0.14}, {"atoms": "In2–O1", "group": "OH", "length_ang": 2.117, "bond_order": 0.46, "charge": -0.91, "hydrogen_bonds_accepted": 2, "angle_from_the_leaving_atom": 135}, {"atoms": "In2–O3", "group": "OH₂", "length_ang": 2.195, "bond_order": 0.36, "charge": -0.79, "hydrogen_bonds_accepted": 0, "angle_from_the_leaving_atom": 128}, {"atoms": "In2–O4", "group": "OH₂", "length_ang": 2.343, "bond_order": 0.25, "charge": -0.77, "hydrogen_bonds_accepted": 0, "angle_from_the_leaving_atom": 98}, {"atoms": "In2–O7", "group": "OH(O)", "length_ang": 2.436, "bond_order": 0.24, "charge": -0.48, "hydrogen_bonds_accepted": 0, "angle_from_the_leaving_atom": 101}], "other_changing_bonds": [{"atoms": "O3–H24", "length_ang": 1.108, "bond_order": 0.53}, {"atoms": "O7–H18", "length_ang": 1.145, "bond_order": 0.49}, {"atoms": "O10–H18", "length_ang": 1.292, "bond_order": 0.36}, {"atoms": "O10–H24", "length_ang": 1.347, "bond_order": 0.32}]}, {"point": "intermediate 2", "what": "an intermediate with the bond whole, and a new group other than water on the metal", "molecules": "AsInH₈O₅ + 3 H₂O", "free_energy_at_25_C_kJ_per_mol": {"ωB97M-V": -7.0, "PBE0-D3(BJ)": -10.4, "r²SCAN-D4": -23.3, "LC-ωPBE-D3(BJ)": -2.8, "CCSD(T)": 2.7, "ωB97M-V in C-PCM": -22.4}, "energy_without_thermal_terms_by_ωB97M-V_kJ_per_mol": -80.2, "centre": "In2", "centre's_charge": 1.27, "centre's_neighbours": [{"atoms": "In2–As5", "group": "AsH₂, which leaves", "length_ang": 2.59, "bond_order": 0.96, "charge": -0.15}, {"atoms": "In2–O3", "group": "OH₂", "length_ang": 2.399, "bond_order": 0.23, "charge": -0.75, "hydrogen_bonds_accepted": 0, "angle_from_the_leaving_atom": 99}, {"atoms": "In2–O4", "group": "OH₂", "length_ang": 2.392, "bond_order": 0.23, "charge": -0.76, "hydrogen_bonds_accepted": 0, "angle_from_the_leaving_atom": 99}, {"atoms": "In2–O7", "group": "O(O)", "length_ang": 2.173, "bond_order": 0.43, "charge": -0.58, "hydrogen_bonds_accepted": 1, "angle_from_the_leaving_atom": 129}, {"atoms": "In2–O8", "group": "OH", "length_ang": 2.118, "bond_order": 0.46, "charge": -0.9, "hydrogen_bonds_accepted": 2, "angle_from_the_leaving_atom": 129}]}, {"point": "saddle 4", "what": "Between the two ends of its descents, As5–O6 forms, In2–As5 breaks, O6–O7 breaks and H11 moves from O1 to O7.", "unstable_mode_per_cm": "558i", "that_mode_mostly_changes": ["O6–O7", "As5–O6"], "free_energy_at_25_C_kJ_per_mol": {"ωB97M-V": 111.1, "PBE0-D3(BJ)": 97.7, "r²SCAN-D4": 46.2, "LC-ωPBE-D3(BJ)": 139.9, "CCSD(T)": 99.5, "ωB97M-V in C-PCM": 93.7}, "energy_without_thermal_terms_by_ωB97M-V_kJ_per_mol": 48.2, "centre": "In2", "centre's_charge": 1.4, "centre's_neighbours": [{"atoms": "In2–As5", "group": "AsH₂, which leaves", "length_ang": 2.787, "bond_order": 0.55, "charge": -0.13}, {"atoms": "In2–O1", "group": "OH₂", "length_ang": 2.315, "bond_order": 0.25, "charge": -0.75, "hydrogen_bonds_accepted": 0, "angle_from_the_leaving_atom": 140}, {"atoms": "In2–O3", "group": "OH", "length_ang": 2.067, "bond_order": 0.58, "charge": -0.99, "hydrogen_bonds_accepted": 0, "angle_from_the_leaving_atom": 122}, {"atoms": "In2–O4", "group": "OH₂", "length_ang": 2.36, "bond_order": 0.24, "charge": -0.74, "hydrogen_bonds_accepted": 0, "angle_from_the_leaving_atom": 92}, {"atoms": "In2–O6", "group": "O(O)", "length_ang": 2.129, "bond_order": 0.42, "charge": -0.59, "hydrogen_bonds_accepted": 1, "angle_from_the_leaving_atom": 61}, {"atoms": "In2–O10", "group": "OH₂", "length_ang": 2.328, "bond_order": 0.25, "charge": -0.75, "hydrogen_bonds_accepted": 0, "angle_from_the_leaving_atom": 103}], "other_changing_bonds": [{"atoms": "As5–O6", "length_ang": 2.546, "bond_order": 0.32}, {"atoms": "O6–O7", "length_ang": 1.808, "bond_order": 0.62}]}, "the products' complex"], "barrier_at_25_C_kJ_per_mol": {"ωB97M-V": 119.8, "PBE0-D3(BJ)": 117.9, "r²SCAN-D4": 69.5, "LC-ωPBE-D3(BJ)": 150.6, "CCSD(T)": 101.5, "ωB97M-V in C-PCM": 116.0}}, "other_minima": [{"point": "intermediate 3", "what": "an intermediate with the bond whole, and a new group other than water on the metal", "molecules": "AsInH₈O₅ + 3 H₂O", "free_energy_at_25_C_kJ_per_mol": {"ωB97M-V": -1.5, "PBE0-D3(BJ)": -8.3, "r²SCAN-D4": -16.8, "LC-ωPBE-D3(BJ)": 0.3, "CCSD(T)": 7.3, "ωB97M-V in C-PCM": -17.8}, "energy_without_thermal_terms_by_ωB97M-V_kJ_per_mol": -74.6, "centre": "In2", "centre's_charge": 1.29, "centre's_neighbours": [{"atoms": "In2–As5", "group": "AsH₂, which leaves", "length_ang": 2.584, "bond_order": 0.97, "charge": -0.13}, {"atoms": "In2–O3", "group": "OH", "length_ang": 2.118, "bond_order": 0.46, "charge": -0.9, "hydrogen_bonds_accepted": 2, "angle_from_the_leaving_atom": 130}, {"atoms": "In2–O4", "group": "OH₂", "length_ang": 2.352, "bond_order": 0.25, "charge": -0.75, "hydrogen_bonds_accepted": 0, "angle_from_the_leaving_atom": 104}, {"atoms": "In2–O7", "group": "OH(O)", "length_ang": 2.667, "bond_order": 0.15, "charge": -0.42, "hydrogen_bonds_accepted": 0, "angle_from_the_leaving_atom": 94}, {"atoms": "In2–O9", "group": "OH", "length_ang": 2.118, "bond_order": 0.46, "charge": -0.89, "hydrogen_bonds_accepted": 2, "angle_from_the_leaving_atom": 129}]}], "net_reaction": {"about": "That bond's reaction with the neutral reagent, between separate molecules in the continuum with no explicit water, each at 1 mol/L but for water, which is pure. The form of [OH][In]([OH])(<-[OH2])[O][AsH2] that is used has OH(As)(In) and OH(In) in place of the named form's O(As)(In) and OH₂(In), since none was found that is clearly lower by ωB97M-V. The path's own products may differ from these, as by taking up water. Against eight measured equilibria, ωB97M-V's net reactions are 28 kJ/mol (109%) too favourable for the four in which HF replaces a borate's OH, and 6 (47%) off on average for the rest.", "smiles": "OO + [OH][In]([OH])(<-[OH2])[AsH2] >> O + [OH][In]([OH])(<-[OH2])[O][AsH2]", "free_energy_at_25_C_kJ_per_mol": {"ωB97M-V": -264.9, "PBE0-D3(BJ)": -246.2, "r²SCAN-D4": -252.5, "LC-ωPBE-D3(BJ)": -268.7, "CCSD(T)": -273.3, "ωB97M-V in C-PCM": -247.3}, "energy_without_thermal_terms_by_ωB97M-V_kJ_per_mol": -275.0}, "other_saddles_or_held_points": {"about": "These are the structures' own B3LYP-D4 energies, with no thermal terms, above the reactants' complex. None is on the paths above.", "list": [{"between": ["intermediate 1", "an intermediate with the bond whole, and no new group other than water on the metal, after the oxidant has split"], "is_a_saddle": true, "energy_kJ_per_mol": -203.9, "changing_bonds_ang": ["O–H 1.13", "O–H 1.31", "O–H 1.34", "O–H 1.12"]}, {"between": ["intermediate 3", "intermediate 2"], "is_a_saddle": true, "energy_kJ_per_mol": 51.3, "changing_bonds_ang": ["O–H 1.41", "O–H 1.26", "O–H 1.17", "O–H 1.08"]}, {"between": ["the reactants' complex", "an intermediate with the bond whole, and no new group other than water on the metal, after the oxidant has split"], "is_a_saddle": true, "energy_kJ_per_mol": 106.8, "changing_bonds_ang": ["As–O 2.39", "O–O 1.77"]}, {"between": ["intermediate 3", "an intermediate with the bond whole, and no new group other than water on the metal, after the oxidant has split"], "is_a_saddle": true, "energy_kJ_per_mol": 110.2, "changing_bonds_ang": ["In–O 4.56", "As–O 2.33", "O–O 1.76"]}]}, "starts_in_the_search": 13347, "series": ["In(OH)₂(H₂O) bound to an element of group V, in which what changes is the group that leaves", "M(OH)₂(H₂O)–AsH₂, in which what changes is the element M", "In(OH)₂(H₂O)–AsH₂ with each etchant"], "structures_ang": {"the separate cluster": ["O -0.539 2.284 -0.703", "In -0.107 0.570 0.389", "O -0.529 -0.839 -1.438", "O -1.982 0.349 1.265", "As 2.180 -0.184 1.342", "H 0.273 2.638 -1.095", "H -0.407 -1.780 -1.226", "H -1.444 -0.767 -1.762", "H -1.946 -0.334 1.951", "H 2.767 -0.292 -0.064", "H 1.734 -1.646 1.341"], "the reactants' complex": ["O -0.938 0.379 1.247", "In 0.909 1.118 0.477", "O 0.156 2.480 -0.933", "O 1.083 -0.457 -1.074", "As 2.966 1.366 2.023", "O -2.442 2.300 -0.847", "O -2.592 0.870 -0.687", "O -0.774 -2.216 1.831", "O -1.120 -0.411 -2.583", "O 1.202 -2.850 0.098", "H -1.169 0.850 2.063", "H 0.470 3.377 -0.747", "H 0.282 -0.471 -1.676", "H 1.161 -1.370 -0.672", "H 3.910 1.376 0.822", "H 3.060 -0.152 2.170", "H 2.020 -2.962 0.605", "H -2.017 0.664 0.130", "H -1.621 -2.623 1.595", "H -0.879 -1.243 1.619", "H -1.006 0.169 -3.352", "H -1.714 0.088 -1.965", "H -1.434 2.417 -0.920", "H 0.490 -2.699 0.776"], "saddle 1": ["O 0.312 -2.063 0.659", "In 1.274 0.058 1.118", "O 2.433 -0.785 2.621", "O 2.599 2.032 1.538", "As -1.082 1.164 1.107", "O -3.059 0.589 -0.123", "O -4.472 0.119 -1.047", "O -1.466 -1.387 -1.258", "O 0.378 0.039 -2.578", "O 2.259 -0.108 -0.735", "H 1.138 -0.003 -1.916", "H 2.129 -1.690 2.786", "H 2.028 2.795 1.731", "H 3.156 1.929 2.328", "H -1.393 1.235 2.592", "H -0.717 2.630 0.948", "H -2.506 -0.128 -0.531", "H -4.501 0.911 -1.609", "H -1.897 -2.045 -1.823", "H -0.826 -0.893 -1.845", "H 0.950 -2.704 0.308", "H 0.719 -0.364 -3.390", "H 2.908 0.605 -0.826", "H -0.367 -1.935 -0.057"], "intermediate 1": ["O 0.861 1.085 -1.544", "In 0.214 0.496 0.346", "O 0.094 1.927 1.859", "O 2.446 0.254 0.946", "As -2.524 0.702 -0.376", "O -2.886 -0.081 -1.962", "O 0.228 -2.927 -1.551", "O 0.037 -1.547 0.723", "O -0.499 -0.708 -3.048", "O 2.236 1.477 3.335", "H 0.488 1.959 -1.740", "H -0.819 2.006 2.173", "H 2.540 0.596 1.877", "H 2.713 -0.679 0.975", "H -3.616 0.066 0.455", "H -3.173 2.053 -0.593", "H -2.017 -0.334 -2.387", "H 0.196 -2.435 -0.678", "H 1.154 -3.189 -1.662", "H -0.870 -1.731 1.012", "H 0.037 -0.017 -2.571", "H -0.233 -1.550 -2.606", "H 1.343 1.697 2.939", "H 2.050 0.881 4.076"], "saddle 2": ["O 2.628 1.605 -0.706", "In 0.866 0.535 -0.425", "O -0.141 0.534 -2.263", "O 1.056 0.027 1.616", "As -1.821 -1.046 0.409", "O 2.068 -2.411 1.591", "O -1.414 -0.904 2.192", "O 1.663 -1.572 -0.916", "O -0.499 2.286 0.263", "O -2.231 2.080 -1.774", "H 2.640 1.986 -1.597", "H 0.442 0.913 -2.939", "H 1.437 0.769 2.110", "H 1.822 -2.065 -0.062", "H -3.239 -0.495 0.491", "H -2.261 -2.505 0.416", "H 1.713 -1.491 1.768", "H -0.496 -0.525 2.178", "H 1.400 -3.016 1.945", "H 1.012 -2.092 -1.414", "H -1.270 2.317 -0.370", "H -0.878 2.108 1.140", "H -2.989 1.511 -1.572", "H -1.506 1.455 -2.080"], "the products' complex": ["O -1.953 -1.334 0.381", "In -0.288 -0.229 -0.186", "O 0.990 -0.753 -1.737", "O -1.653 0.892 -1.693", "As 0.010 3.164 0.290", "O 2.023 0.751 2.576", "O 0.116 1.467 0.935", "O 2.502 -2.660 -0.699", "O 1.062 -1.416 1.249", "O -3.876 -0.531 -1.231", "H -1.715 -2.260 0.540", "H 0.504 -0.828 -2.572", "H -1.710 1.843 -1.494", "H -2.577 0.525 -1.604", "H 1.519 3.431 0.171", "H -0.053 3.847 1.661", "H 1.331 1.157 1.969", "H 2.875 1.088 2.260", "H 3.437 -2.423 -0.796", "H 1.997 -1.986 -1.240", "H 1.718 -1.919 0.700", "H 1.575 -0.762 1.791", "H -3.257 -0.951 -0.562", "H -4.578 -0.113 -0.710"], "saddle 3": ["O -1.054 -0.404 1.418", "In 0.476 -0.311 -0.042", "O -0.843 -0.171 -1.790", "O 0.265 2.021 -0.096", "As 3.057 -0.446 -0.008", "O -1.206 -2.943 0.733", "O -0.124 -2.667 -0.197", "O -2.175 2.019 1.149", "O 2.332 2.886 1.470", "O -1.183 -2.518 -2.377", "H -0.664 -0.371 2.305", "H -0.445 0.337 -2.514", "H 0.958 2.401 0.501", "H -0.611 2.228 0.318", "H 3.065 -1.827 -0.658", "H 3.143 0.272 -1.353", "H -1.334 -2.034 1.133", "H -0.647 -2.699 -1.215", "H -2.930 1.981 0.542", "H -1.895 1.070 1.283", "H 2.903 2.100 1.489", "H 2.087 3.030 2.398", "H -2.120 -2.759 -2.328", "H -1.056 -1.194 -2.160"], "intermediate 2": ["O -2.097 -1.466 0.589", "In 1.015 0.529 -0.072", "O -0.268 2.452 0.569", "O 1.585 -1.677 -0.799", "As 3.337 1.657 -0.283", "O -0.874 -1.130 -1.791", "O -0.508 0.266 -1.599", "O 0.134 -0.429 1.599", "O 1.374 -2.771 1.703", "O -2.521 1.741 -0.742", "H -2.827 2.327 -1.450", "H 0.123 3.260 0.199", "H 0.743 -1.845 -1.282", "H 1.550 -2.250 0.008", "H 2.714 3.006 -0.635", "H 3.448 1.246 -1.750", "H -1.854 1.127 -1.170", "H 0.718 -3.474 1.824", "H 0.057 0.173 2.354", "H -2.822 -0.829 0.679", "H 0.871 -1.915 1.821", "H -1.164 2.368 0.145", "H -1.417 -1.321 -0.976", "H -1.319 -1.044 1.058"], "saddle 4": ["O 2.030 0.242 -0.087", "In -0.128 1.051 -0.309", "O 0.362 3.041 -0.572", "O 0.284 0.612 -2.591", "As -2.750 0.123 -0.496", "O -0.548 -0.989 0.134", "O 0.851 -1.940 0.772", "O 0.149 -0.928 3.135", "O -0.285 -2.010 -2.345", "O 0.121 1.479 1.966", "H 1.799 -0.681 0.232", "H 0.169 3.291 -1.488", "H 1.209 0.764 -2.843", "H 0.129 -0.367 -2.692", "H -2.984 0.897 0.803", "H -2.808 1.411 -1.336", "H -0.611 2.004 2.325", "H 0.695 -2.781 0.313", "H 0.412 -1.442 2.323", "H 0.866 -1.067 3.772", "H -0.470 -1.733 -1.404", "H -1.147 -2.253 -2.714", "H 2.539 0.658 0.627", "H 0.116 0.616 2.474"], "intermediate 3": ["O -2.363 0.580 1.951", "In 1.171 0.332 -0.100", "O -0.441 0.031 -1.440", "O 0.456 2.542 0.266", "As 3.699 0.565 -0.577", "O 0.826 -2.666 1.392", "O 1.278 -2.329 0.062", "O -2.075 1.958 -0.435", "O 0.195 -0.165 1.713", "O -0.886 -2.569 -1.454", "H -2.911 -0.218 1.904", "H -0.161 0.274 -2.337", "H 0.870 3.167 -0.351", "H 0.667 0.232 2.462", "H 3.603 -0.400 -1.757", "H 3.463 1.785 -1.467", "H 0.519 -1.755 1.706", "H 0.480 -2.557 -0.503", "H -2.331 1.522 0.412", "H -0.514 2.522 0.027", "H -1.419 0.256 1.881", "H -1.606 1.231 -0.922", "H -1.683 -2.771 -0.940", "H -0.837 -1.566 -1.494"]}, "run_times": ["search by a learned potential (OrbMol-v2) plus a model of solvation, 3 runs (24 atoms): 358 to 617 s each on 32 vCPUs (AMD EPYC, Intel Xeon).", "convergence of saddles, with the descents to their ends, by B3LYP-D4 in C-PCM water, in PySCF, 15 runs (24 atoms): 351 to 2,105 s each on 8 vCPUs (AMD EPYC, Intel Xeon).", "relaxation of the lowest candidates by B3LYP-D4 in C-PCM water, in PySCF, 10 runs (24 atoms): 179 to 549 s each on 8 vCPUs (AMD EPYC, Intel Xeon).", "vibrations by B3LYP-D4 in C-PCM water, in PySCF, 18 runs (12 to 24 atoms): 110 to 1,183 s each on 16 vCPUs (AMD EPYC, Intel Xeon).", "def2-TZVPD single points in PySCF, in four functionals in SMD water, and in ωB97M-V also in C-PCM and a vacuum, 31 runs (3 to 24 atoms): 18 to 1,247 s each on 4 vCPUs (AMD EPYC, Intel Xeon).", "search by a learned potential (OrbMol-v2) plus a model of solvation, 8 runs (11 to 24 atoms): 40 to 1,701 s each on 16 vCPUs (AMD EPYC, Intel Xeon).", "relaxation of the lowest candidates by B3LYP-D4 in C-PCM water, in PySCF, 6 runs (3 to 13 atoms): 17 to 313 s each on 4 vCPUs (AMD EPYC, Intel Xeon).", "vibrations by B3LYP-D4 in C-PCM water, in PySCF, 4 runs (3 to 13 atoms): 7 to 252 s each on 4 vCPUs (AMD EPYC, Intel Xeon).", "search by a learned potential (OrbMol-v2) plus a model of solvation, 2 runs (3 to 4 atoms): 10 to 60 s each on 4 vCPUs (AMD EPYC)."]}